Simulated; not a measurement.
{"formula": "CdCl2", "space_group": "R-3m", "property": "spin–orbit splittings at the band edges", "method": {"name": "r²SCAN with spin–orbit coupling", "program": "dft", "known_error": "In our tests on 11 semiconductors with no atom heavier than tellurium, r²SCAN's split-off energies were typically 5% under the measured ones (in Carrier and Wei, arXiv:cond-mat/0403409), while its gaps are usually too narrow, and its spin splittings have had only one test against measurement (Sakano et al., arXiv:1205.3005)."}, "notes": ["The bands, and so the gap, were made self-consistent with spin–orbit coupling, with no atom moved.", "The crystal has an inversion, which with time reversal keeps every level twofold, so no band's spins are split.", "Coordinates of k are in the reciprocal axes of the conventional cell.", "The remaining notes are on the crystal's structure and ground state.", "The gap of a halide in r²SCAN+rVV10 is typically 25 to 35% too narrow, by our tests."], "structure": {"cell": {"a": 3.833, "c": 17.45}, "sites": [["Cd", "3a", 0, 0, 0], ["Cl", "6c", 0, 0, 0.2511]], "relaxed_in": "r²SCAN+rVV10", "starting_structure": "a measured one from the Crystallography Open Database"}, "values": {"r²SCAN_gap_without_the_coupling_eV": 4.16, "r²SCAN_gap_with_the_coupling_eV": 4.15, "valence_top_at": "zone-boundary point k = (0, 0.5, 1)", "conduction_bottom_at": "Γ", "valence_spin_splitting_meV": 0, "valence_spin_splitting_coefficient_α_eV_Å": 0, "conduction_spin_splitting_meV": 0, "conduction_spin_splitting_coefficient_α_eV_Å": 0}, "measured": ["Measured: band gap 6.4 eV (single crystal, near-normal-incidence reflectance)."], "ground_state": {"method": "r²SCAN+rVV10", "program": "dft", "energy_above_hull_meV_per_atom": 0, "magnetic_order": "none"}, "notes_on_the_results": {"notes": ["Without the coupling, neither edge is a threefold level that lies clear of the other bands, so no split-off energy is given."]}, "run_times": {"this_property": ["r²SCAN single point, 2 runs (3 atoms): 4 s (196 k-points) and 5 s (500 k-points) on 4 vCPUs (AMD EPYC).", "r²SCAN single point with band energies, 2 runs (3 atoms, 196 k-points): 4 s (bands at 9 k-points) and 7 s (bands at 98 k-points) on 4 vCPUs (AMD EPYC).", "r²SCAN+SOC single point with band energies (3 atoms, 196 k-points, with a search for the band edges over many further k-points): 9 s on 4 vCPUs (AMD EPYC).", "Together these used 1.9 vCPU-minutes."]}}